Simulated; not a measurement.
{"what": "The passage of one Mg atom through monolayer h-BN with no defect.", "series": ["Metals through monolayer h-BN with no defect (the metal changes)", "Mg through openings in monolayer h-BN (the opening changes)", "Mg through sheets with no defect (the sheet changes)"], "method": "Plane-wave PAW DFT in our DFT code, with a smooth cutoff about 510 eV, Gaussian smearing of 0.01 eV, a dipole correction and a search for lower electronic states at each minimum and top. Structures, and every value that names no other method, are from r²SCAN+rVV10 on Γ alone, at its own lattice constant. The values of HSE06+rVV10, rev-vdW-DF2, RPBE are single points at those structures, and not their own minima or saddles. HSE06's rVV10 has our DFT code's own fitted damping. RPBE has no dispersion. The periodic cell is neutral, with one guest, and the sheet free-standing, with no substrate, metal film or field. Energies are static, with no zero-point or thermal terms, and with collinear spin and no spin–orbit coupling.", "search": "The learned potential PET-MAD-S 1.6 proposed the structures: it dropped the atom on up to ten spots of each face (or of one, where they're alike) and put it at 16 random places in the sheet, all within 2.3 Å of the cell's middle, and relaxed 6 ways through, of which 2 had their minima relaxed in DFT. The minima and tops given here were then relaxed in r²SCAN+rVV10, with every atom free and the cell fixed, the tops by a climbing elastic band. The atom was also dropped on any of the usual sites that those lacked in r²SCAN+rVV10 itself. The path is the lowest over all those hops, which may be joined through copies by symmetry. Hops that looked far lower than the highest weren't climbed. No path was tried on which the atom stays behind in place of one of the sheet's, so a lower route may exist.", "lab_check": "The barriers are unchecked, as we found no measured one for a metal's passage through a known opening. Against related measurements, mostly on supported sheets or bulk crystals, r²SCAN+rVV10 missed two of our marks. Taking a top under the free atom's energy plus 0.3 eV as passable, it gave 4 of 5 reported outcomes (3 of them inferred with DFT's help), but not the only one that was blocked, Au at bilayer silica. For K on graphene it gave a binding 46% (0.46 eV) stronger, and a height just over 7% lower, than those on graphite, against marks of 25% and 7%. It met our marks on 6 bond lengths in graphene's holes (1.2% off on average; 4 are EXAFS fits of N-doped carbon powders) and on adatoms' sites and magnetism (5 of 6 right, but not Co's site).", "known_errors": "The search can miss a lower path or minimum. A second one, with other random starts and twice the effort, moved 5 of 58 random cases' barriers by over 0.1 eV: one down by 0.4 eV (53%), and four up by 8 to 14%. Another learned potential led DFT to a barrier over 0.1 eV lower in 2 of 27 (by 4 to 5%), and to such a deeper minimum in 1 of 28 (by 7% of its binding). Cells about twice as large moved 10 barriers by 0.05 eV on average (1.5% of their mean, but 45% of the smallest), and their binding energies by up to 7%, though the cases that depend most on the k-mesh weren't among them. In 4 cases VASP, on the same structures, differed by up to 0.02 eV in the barrier (at most 8%) and up to 0.13 eV in the binding energy (29% of that one).", "definitions": "A minimum counts if the guest has pulled none of the sheet's atoms from its place, or else only where no other was found. A landing is the lowest such one that an atom dropped from that side relaxed into, which can lie within the sheet, or at which the proposed paths stopped at over 0.5 Å from the middle on that side, if the way from there has the same top. A barrier is the path's top over that landing, so it leaves out the energy to get away again afterwards. The binding energy is the free atom's and the empty sheet's, less that of the deepest minimum that counts, which needn't lie on the path. A height is over the sheet's middle plane, as that lies about the atom. The solid metal is hcp Mg.", "empty_sheet": {"cell": "B36N36", "unstrained_lattice_constant_A": 2.499, "faces_are_alike": true, "widest_straight_channel_radius_to_the_nuclei_A": 1.44, "buckling_A": 0.01, "cell_moment_muB": {"r²SCAN+rVV10": 0.0, "HSE06+rVV10": 0.0, "rev-vdW-DF2": 0.0, "RPBE": 0.0}, "highest_filled_and_lowest_empty_level_from_the_upper_vacuum_eV": {"r²SCAN+rVV10": [-6.04, -0.84], "HSE06+rVV10": [-6.58, -1.03]}}, "free_atom_moment_muB": {"r²SCAN+rVV10": 0.0, "HSE06+rVV10": 0.0, "rev-vdW-DF2": 0.0, "RPBE": 0.0}, "energies": {"barrier_from_above_eV": {"r²SCAN+rVV10": 6.58, "HSE06+rVV10": 6.97, "rev-vdW-DF2": 6.8, "RPBE": 6.69}, "binding_energy_eV": {"r²SCAN+rVV10": 0.14, "HSE06+rVV10": 0.16, "rev-vdW-DF2": 0.15, "RPBE": -0.05}, "top_over_the_free_atom_eV": {"r²SCAN+rVV10": 6.44, "HSE06+rVV10": 6.81, "rev-vdW-DF2": 6.65, "RPBE": 6.75}, "deepest_minimum_over_the_solid_metal_eV": {"r²SCAN+rVV10": 1.67}, "top_over_the_solid_metal_eV": {"r²SCAN+rVV10": 8.25}}, "agreement": {"barrier_from_above": "The 4 functionals span 0.39 eV (6% of r²SCAN+rVV10's value), and agree on the sign.", "binding_energy": "The 4 functionals span 0.21 eV (150% of r²SCAN+rVV10's value), and differ in sign.", "top_over_the_free_atom": "The 4 functionals span 0.37 eV (6% of r²SCAN+rVV10's value), and agree on the sign."}, "rates": {"about": "log₁₀ of the passages a second of an atom at the upper landing, by Arrhenius's law with an assumed, and not calculated, attempt frequency of 10¹³ per second. It leaves out getting away on the far side, and the atom's leaving by easier ways.", "at_100_C": {"r²SCAN+rVV10": -75.9, "HSE06+rVV10": -81.1, "rev-vdW-DF2": -78.8, "RPBE": -77.4, "spread_in_decades": 5.3}, "at_400_C": {"r²SCAN+rVV10": -36.3, "HSE06+rVV10": -39.2, "rev-vdW-DF2": -37.9, "RPBE": -37.1, "spread_in_decades": 2.9}}, "landing_from_above": {"height_A": 3.59, "nearest_neighbours_A": {"B": [3.8, 3.88, 3.97], "N": [3.8, 3.89]}, "guest_hirshfeld_moment_muB": 0.0, "guest_bader_charge_e": 0.06, "largest_move_of_a_sheet_atom_A": 0.03, "cell_moment_muB": {"r²SCAN+rVV10": 0.0, "HSE06+rVV10": 0.0, "rev-vdW-DF2": 0.0, "RPBE": 0.0}, "highest_filled_and_lowest_empty_level_from_the_upper_vacuum_eV": {"r²SCAN+rVV10": [-4.76, -1.33], "HSE06+rVV10": [-4.98, -1.26]}}, "top_of_the_path": {"height_A": 0.16, "nearest_neighbours_A": {"N": [1.83, 1.84, 1.95]}, "guest_hirshfeld_moment_muB": 0.0, "guest_bader_charge_e": 1.69, "sheet_bonds_opened": ["B–N from 1.44 to 3.42 Å", "B–N from 1.44 to 4.03 Å"], "largest_move_of_a_sheet_atom_A": 2.89, "cell_moment_muB": {"r²SCAN+rVV10": 0.0, "HSE06+rVV10": 0.0, "rev-vdW-DF2": 0.0, "RPBE": 0.0}, "highest_filled_and_lowest_empty_level_from_the_upper_vacuum_eV": {"r²SCAN+rVV10": [-5.89, -2.61], "HSE06+rVV10": [-6.47, -2.31]}, "energy_of_bending_the_sheet_alone_eV": 12.35}, "path": {"about": "From above to below, in r²SCAN+rVV10. Energies count from the landing from above, and the images' include the smearing's entropy.", "steps": [{"minimum_eV": 0.0, "height_A": 3.59, "nearest_neighbours_A": {"B": [3.8, 3.88, 3.97], "N": [3.8, 3.89]}}, {"hop": "climbed", "top_eV": 6.58, "images_height_A": [3.59, 3.49, 2.35, 1.57, 0.16, -1.21, -1.67, -3.19, -3.59], "images_eV": [0.0, 0.0, 0.83, 5.37, 6.58, 5.62, 5.48, 0.19, 0.0], "images_cell_moment_muB": [0, 0, 0, 0, 0, 0, 0, 0, 0]}, {"minimum_eV": 0.0, "height_A": -3.59, "nearest_neighbours_A": {"B": [3.8, 3.88, 3.97], "N": [3.8, 3.89]}}], "higher_paths_tops_eV": [7.89]}, "structures": {"about": "Cartesian positions in Å, from r²SCAN+rVV10, of the guest and of 24 of the sheet's atoms about its way.", "cell": [[14.996, 0.0, 0.0], [-7.498, 12.987, 0.0], [0.0, 0.0, 14.0]], "empty": ["B 0.00 1.44 0.00", "N 1.25 0.72 0.00", "B -1.25 3.61 0.00", "N 0.00 2.89 0.00", "N -1.25 5.05 0.00", "B 2.50 -2.89 0.00", "B 1.25 -0.72 0.00", "N 2.50 -1.44 0.00", "B 2.50 1.44 0.00", "N 3.75 0.72 0.00", "B 1.25 3.61 0.00", "N 2.50 2.89 0.00", "B 3.75 -0.72 0.00", "N -3.75 0.72 0.00", "B -2.50 -2.89 0.00", "N -1.25 -3.61 0.00", "B -3.75 -0.72 0.00", "N -2.50 -1.44 0.00", "B -2.50 1.44 0.00", "N -1.25 0.72 0.00", "N -2.50 2.89 0.00", "B 0.00 -2.89 0.00", "B -1.25 -0.72 0.00", "N 0.00 -1.44 0.00"], "landing_from_above": ["Mg -0.15 0.24 3.57", "B 0.00 1.44 -0.03", "N 1.25 0.72 -0.03", "B -1.25 3.61 -0.01", "N 0.00 2.89 -0.02", "N -1.25 5.05 0.00", "B 2.50 -2.89 0.00", "B 1.25 -0.72 -0.02", "N 2.50 -1.44 -0.01", "B 2.50 1.44 -0.01", "N 3.75 0.72 0.00", "B 1.25 3.61 -0.01", "N 2.50 2.89 -0.01", "B 3.75 -0.72 0.00", "N -3.75 0.72 -0.01", "B -2.50 -2.89 0.00", "N -1.25 -3.61 -0.01", "B -3.75 -0.72 0.00", "N -2.50 -1.44 -0.01", "B -2.50 1.44 -0.02", "N -1.25 0.72 -0.03", "N -2.50 2.89 -0.01", "B 0.00 -2.89 -0.01", "B -1.25 -0.72 -0.03", "N 0.00 -1.44 -0.03"], "top_of_the_path": ["Mg -0.04 1.43 -0.29", "B -0.28 2.93 -2.46", "N 1.45 0.50 -0.80", "B -1.35 3.69 -0.36", "N -0.09 3.20 -1.12", "N -1.27 5.08 -0.09", "B 2.52 -2.92 0.19", "B 1.31 -0.79 -0.22", "N 2.54 -1.50 0.04", "B 2.56 1.32 -0.58", "N 3.80 0.68 -0.22", "B 1.31 3.69 -0.67", "N 2.48 2.85 -0.59", "B 3.77 -0.76 -0.03", "N -3.78 0.69 0.19", "B -2.50 -2.92 0.21", "N -1.24 -3.63 0.21", "B -3.76 -0.76 0.25", "N -2.52 -1.49 0.28", "B -2.52 1.38 0.29", "N -1.39 0.65 0.67", "N -2.47 2.86 -0.03", "B 0.01 -2.88 0.18", "B -1.28 -0.74 0.38", "N 0.01 -1.43 0.12"]}, "run_times": ["relaxation with r²SCAN+rVV10 in our DFT code (2 atoms): 4 s on 8 vCPUs (AMD EPYC).", "starting structures, relaxed by the learned potential PET-MAD-S 1.6 (72 atoms): 69 s on 4 vCPUs (AMD EPYC).", "r²SCAN+rVV10 relaxations in our DFT code, with searches for lower electronic states, 7 runs (72 to 73 atoms): 25 to 172 s each on 16 vCPUs (AMD EPYC).", "a search for resting places and paths, by the learned potential PET-MAD-S 1.6 (73 atoms): 671 s on 8 vCPUs (AMD EPYC).", "r²SCAN+rVV10 climbing elastic band in our DFT code, with a search for lower electronic states at its top, 2 runs (73 atoms): 367 to 369 s each on 16 vCPUs (AMD EPYC).", "single points in our DFT code, with searches for lower electronic states, by r²SCAN+rVV10, rev-vdW-DF2, RPBE, 4 runs (1 to 73 atoms): 58 to 148 s each on 16 vCPUs (AMD EPYC, Intel Xeon).", "HSE06+rVV10 single point in our DFT code, started from r²SCAN+rVV10's, with searches for lower electronic states, 4 runs (1 to 73 atoms): 15 to 20 s each on one H200.", "single points in our DFT code, with searches for lower electronic states, by r²SCAN+rVV10 (72 atoms): 323 s on 16 vCPUs (AMD EPYC).", "r²SCAN+rVV10 relaxation of the solid metal in our DFT code (2 atoms): 10 s on 8 vCPUs (AMD EPYC)."]}